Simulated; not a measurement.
{"formula": "Zr3Al4C6", "space_group": "R-3m", "property": "phonon-limited electrical resistivity", "method": {"name": "Harmonic phonons and their coupling to the electrons by linear response in r²SCAN, without spin–orbit coupling, and then the Boltzmann equation, whose result our own script scales to the converged plasma energy", "program": "dft", "known_error": "In our tests it gave 0.35 to 1.6 times the measured resistivities of 37 compounds, and typically 0.85 times."}, "notes": ["The mesh of phonons stands for a supercell 13 Å wide. The electrons' smearing of 0.4 eV, with which the phonons were calculated, can hide a weak charge-density wave. For the sums over the Fermi surface, the phonons and their coupling were interpolated onto a much denser mesh.", "The resistivity that is given without an axis is the inverse of the conductivity's mean over directions, the mean free path is a mean too, and the plasma energy a root mean square.", "In our tests on 20 superconductors, λ in r²SCAN was typically 1.5 times the value inferred from experiment.", "The remaining notes are on the crystal's structure and ground state.", "A measured crystal that otherwise matches it is reported with a distortion to a lower symmetry, which the calculated one lacks."], "caution": "Some of these results are doubtful; see the notes after them.", "values": {"resistivity_300K_microohm_cm": 36, "resistivity_by_axis_300K_microohm_cm": {"a": 25, "c": 270}, "resistivity_rise_300K_percent_per_K": 0.49, "resistivity_77K_microohm_cm": 2.3, "resistivity_of_8nm_wire_along_best_of_three_axes_300K_microohm_cm": 50, "current_weighted_mean_free_path_300K_nm": 12, "drude_lifetime_300K_fs": 21, "electronic_thermal_conductivity_by_wiedemann_franz_300K_W_per_m_K": 20, "plasma_energy_eV": 2.5, "plasma_energy_by_axis_eV": {"a": 3.1, "c": 0.85}, "root_mean_square_fermi_speed_1e6_m_per_s": 0.45, "states_of_both_spins_at_fermi_level_per_eV_per_atom": 0.15, "electron_phonon_coupling_lambda": 0.22, "transport_electron_phonon_coupling": 0.27, "phonon_energy_below_which_half_of_the_transport_coupling_lies_meV": 52, "phonon_energy_below_which_half_of_the_resistivity_at_77K_lies_meV": 20}, "structure": {"cell": {"a": 3.34, "c": 49.188}, "sites": [["Zr", "3a", 0, 0, 0], ["Zr", "6c", 0, 0, 0.3885], ["Al", "6c", 0, 0, 0.148], ["Al", "6c", 0, 0, 0.2314], ["C", "6c", 0, 0, 0.0837], ["C", "6c", 0, 0, 0.192], ["C", "6c", 0, 0, 0.3055]], "relaxed_in": "r²SCAN", "starting_structure": "a measured one from the Crystallography Open Database"}, "ground_state": {"method": "r²SCAN", "program": "dft", "energy_above_hull_meV_per_atom": 33, "magnetic_order": "none"}, "notes_on_the_results": {"notes": ["In μΩ cm, the resistivity is 1207 times the transport coupling, λ_tr, over the square of the plasma energy in eV, times 0.77 for how fully 300 K excites the phonons, and times 0.93 for the rest: the current favours the states that scatter least, and the bands change within kT of the Fermi level. The rise with temperature and the value at 77 K are by Ziman's formula, which at 77 K lay 10 to 80% above the full Boltzmann equation in our tests.", "The wire is a square one along a, the best of three directions at right angles, whose walls scatter every electron diffusely. Wires in other directions may differ: in our two tests on cubic metals, they gave up to 7% more in NiAl, and about twice as much in ReO₃.", "The mean free path isn't scaled to the converged plasma energy, and its convergence with the mesh for the Fermi surface wasn't checked. With an eighth of the points on the mesh for the Fermi surface, the resistivity comes out 8% lower, and changes by up to 8% along single directions, and the wire's differs by 15%. That is usually mostly the coarser mesh's own error, and no error bar. The full mesh's density of states is within 3% of the converged one. The phonons' own mesh wasn't refined. At q = (0, 0, 1.5) and q = (0.5, 0, 0.5) in the reciprocal axes of the cell that is given, where a distortion would double the primitive cell, the phonons are merely interpolated, so an instability there could be missed.", "The remaining notes are on the crystal's structure and ground state.", "The crystal's relaxation began in space group R3m with 13 atoms in the primitive cell, and ended within 0.03 Å of the higher symmetry of space group R-3m."]}, "run_times": {"this_property": ["r²SCAN single point, 2 runs (13 atoms): 7 s (64 k-points) and 15 s (625 k-points) on 4 vCPUs (AMD EPYC).", "r²SCAN relaxation (13 atoms, 242 k-points, 4 steps): 7 s on 16 vCPUs (AMD EPYC).", "r²SCAN DFPT electron–phonon coupling with its ground state, Boltzmann resistivity and Eliashberg equations (13 atoms, 128 k-points, 16-point q-mesh, 3,456-point fine k- and q-mesh): 81 min on 60 vCPUs (Intel Xeon).", "Together these used 81 vCPU-hours."]}}